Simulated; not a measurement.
{"formula": "CoNi2Pt6", "space_group": "P-1", "property": "magnetic ground state among collinear orders", "method": {"name": "r²SCAN", "program": "dft", "known_error": "On metals of V to Ni other than oxides and halides in our tests, it told rightly whether a magnet has a net moment or is an antiferromagnet in 82 of 96, made strong magnets' net moments 14% too large on average, and gave moments to 13 of 22 that have no magnetic order. Its competing phases and elements may have used any of our builds. Put on one zero, their energies agreed within 0.13 meV per atom in nine of ten, but about one magnetic run in fifty ended in another state."}, "notes": ["The moments are spins alone, and a site's is that within a sphere whose radius is about 0.4 of its atom's shortest bond.", "A label such as Pt1 counts that element's sites, in the structure's order.", "The values with spin–orbit coupling rest on a further run, with no atom moved and the spins started along c. All the others leave it out.", "Moments that are too large can reverse the polarisation's sign, as they do in iron.", "r²SCAN puts the magnetic metals Cr, Fe and Co too low in energy beside many of their compounds, so one that has been made can seem unstable, most of all where that element is among its competing phases.", "In our tests r²SCAN made most magnetic metals' net moments too large, a few by over half. A weak moment can be several times too large, and even a large one may not be real."], "caution": "Some of these results are doubtful; see the notes after them.", "structure": {"cell": {"a": 4.669, "b": 4.708, "c": 6.073, "alpha": 82.85, "beta": 75.01, "gamma": 79.23}, "sites": [["Co", "1a", 0, 0, 0], ["Ni", "2i", 0.1116, 0.2265, 0.5545], ["Pt", "2i", 0.2156, 0.4546, 0.1179], ["Pt", "2i", 0.3203, 0.6797, 0.6641], ["Pt", "2i", 0.4406, 0.8936, 0.227]], "relaxed_in": "r²SCAN", "starting_structure": "a calculated one from the Alexandria database"}, "values": {"magnetic_order": "ferromagnetic", "kind_of_order_is_decided_in_this_method": true, "net_moment_μB_per_formula_unit": 6.13, "magnetisation_T": 0.57, "site_moments_μB": {"Co": 2.26, "Ni": 1.01, "Pt1": 0.34, "Pt2": 0.37, "Pt3": 0.36}, "spin_polarisation_at_fermi_level_percent": -51, "with_spin_orbit": {"sizes_of_spin_moments_μB": {"Co": 2.24, "Ni": 0.98, "Pt": 0.33}, "net_spin_moment_μB_per_formula_unit": 5.84}, "without_it_on_the_same_k_points": {"sizes_of_spin_moments_μB": {"Co": 2.27, "Ni": 1.03, "Pt": 0.37}, "net_spin_moment_μB_per_formula_unit": 6.25}, "list_of_orders": [{"order": "parallel spins", "energy_meV_per_magnetic_atom": 0}, {"order": "spins opposed in none of the Ni–Ni pairs at 2.66 Å, none of the Co–Ni pairs at 2.74 Å, none of the Ni–Ni pairs at 2.76 Å and half at 3.79 Å", "energy_meV_per_magnetic_atom": 31}, {"order": "spins opposed in none of the Ni–Ni pairs at 2.66 Å, none of the Co–Ni pairs at 2.74 Å, none of the Ni–Ni pairs at 2.76 Å and all at 3.79 Å", "energy_meV_per_magnetic_atom": 53}, {"order": "spins opposed in all of the Ni–Ni pairs at 2.66 Å, none of the Co–Ni pairs at 2.74 Å, all of the Ni–Ni pairs at 2.76 Å and all at 3.79 Å", "energy_meV_per_magnetic_atom": 61}, {"order": "Co opposed to Ni (spins opposed in none of the Ni–Ni pairs at 2.66 Å, all of the Co–Ni pairs at 2.74 Å, none of the Ni–Ni pairs at 2.76 Å and none at 3.79 Å)", "energy_meV_per_magnetic_atom": 88}]}, "ground_state": {"method": "r²SCAN", "program": "dft", "energy_above_hull_meV_per_atom": 45}, "notes_on_the_results": {"notes": ["By their coarse meshes of k-points, the list's energies can be several meV off.", "The polarisation is averaged over about 0.1 eV, and is negative since it favours the minority spin.", "The crystal lies 45 meV per atom above another structure of this formula, one built by analogy with a form of Fe₂CoPt₆, in space group Fmmm.", "This is the lowest state found from 19 collinear starts. The list's distances and energies, per Co or Ni atom, are from rougher runs with fewer k-points, on the structure relaxed from parallel spins. With the two compared states relaxed and with the full k-points, the best other state of short period (spins opposed in none of the Ni–Ni pairs at 2.66 Å, none of Co–Ni at 2.74 Å, none of Ni–Ni at 2.76 Å and all at 3.79 Å) lies 49 meV per Co or Ni atom higher. An order that turns over less often, as with two layers up and two down, or unevenly, as with one spin in four, lies closer to parallel spins, at +31 meV per Co or Ni atom in the rougher runs, but isn't counted as the best other state. The list leaves out further states, from +63 up."]}}